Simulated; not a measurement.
{"formula": "K3Ta2S11", "space_group": "C2/c", "property": "electric field gradients and quadrupole couplings", "method": {"name": "r²SCAN+rVV10", "program": "dft", "known_error": "In our tests on 74 crystals, 83 quadrupole couplings of various elements lay typically 10% from the measured ones, and within 25% four times in five, though small ones can be far off."}, "notes": ["The gradients are for atoms at rest. Vzz is the tensor's principal value of largest size. A coupling is the size of eQVzz/h, for the isotope's tabulated quadrupole moment Q (Stone, IAEA, INDC(NDS)-0833, 2021). A site's number counts its element's sites in the structure's order.", "Spin–orbit coupling is left out, which can move the gradients at and beside Ta. In our tests it moved some heavy elements' by next to nothing, and Bi's in Bi₂Se₃ by over half.", "The remaining notes are on the crystal's structure and ground state.", "The gap in r²SCAN+rVV10 is typically 20 to 30% too narrow, by our tests."], "caution": "Some of these results are doubtful; see the notes after them.", "structure": {"cell": {"a": 35.525, "b": 7.815, "c": 12.102, "beta": 100.4}, "sites": [["K", "8f", 0.0326, 0.1757, 0.094], ["K", "8f", 0.1174, 0.2751, 0.8296], ["K", "8f", 0.2092, 0.3466, 0.2569], ["Ta", "8f", 0.0824, 0.2021, 0.4272], ["Ta", "8f", 0.1775, 0.2151, 0.5812], ["S", "8f", 0.038, 0.4413, 0.4282], ["S", "8f", 0.0452, 0.0155, 0.8519], ["S", "8f", 0.0498, 0.3039, 0.5785], ["S", "8f", 0.1054, 0.3282, 0.269], ["S", "8f", 0.1188, 0.044, 0.5969], ["S", "8f", 0.132, 0.4527, 0.5517], ["S", "8f", 0.1405, 0.1387, 0.3543], ["S", "8f", 0.1641, 0.0952, 0.0547], ["S", "8f", 0.1838, 0.4933, 0.497], ["S", "8f", 0.2031, 0.2386, 0.7625], ["S", "8f", 0.2343, 0.1361, 0.5017]], "relaxed_in": "r²SCAN+rVV10", "starting_structure": "a measured one from the Crystallography Open Database"}, "values": {"sites": {"K1": {"Vzz_1e21_V_per_m2": 0.71, "asymmetry": 0.32, "Vzz_axis": "at 55° to its shortest bond (to S)", "isotope": "39K", "quadrupole_coupling_size_MHz": 1.03, "highest_NQR_line_MHz": 0.523}, "K2": {"Vzz_1e21_V_per_m2": 1.02, "asymmetry": 0.92, "Vzz_axis": "at 87° to its shortest bond (to S)", "isotope": "39K", "quadrupole_coupling_size_MHz": 1.49, "highest_NQR_line_MHz": 0.843}, "K3": {"Vzz_1e21_V_per_m2": -0.6, "asymmetry": 0.47, "Vzz_axis": "at 21° to its shortest bond (to S)", "isotope": "39K", "quadrupole_coupling_size_MHz": 0.872, "highest_NQR_line_MHz": 0.452}, "Ta1": {"Vzz_1e21_V_per_m2": 17.1, "asymmetry": 0.36, "isotope": "181Ta", "quadrupole_coupling_size_MHz": 1307, "highest_NQR_line_MHz": 276}, "Ta2": {"Vzz_1e21_V_per_m2": 12.1, "asymmetry": 0.27, "isotope": "181Ta", "quadrupole_coupling_size_MHz": 929, "highest_NQR_line_MHz": 198}, "S1": {"Vzz_1e21_V_per_m2": 25.4, "asymmetry": 0.58, "isotope": "33S", "quadrupole_coupling_size_MHz": 42.5, "highest_NQR_line_MHz": 22.4}, "S2": {"Vzz_1e21_V_per_m2": -3.25, "asymmetry": 0.1, "isotope": "33S", "quadrupole_coupling_size_MHz": 5.46, "highest_NQR_line_MHz": 2.73}, "S3": {"Vzz_1e21_V_per_m2": 22.8, "asymmetry": 0.57, "isotope": "33S", "quadrupole_coupling_size_MHz": 38.2, "highest_NQR_line_MHz": 20.1}, "S4": {"Vzz_1e21_V_per_m2": 22.6, "asymmetry": 0.59, "isotope": "33S", "quadrupole_coupling_size_MHz": 37.9, "highest_NQR_line_MHz": 20.0}, "S5": {"Vzz_1e21_V_per_m2": 19.8, "asymmetry": 0.18, "isotope": "33S", "quadrupole_coupling_size_MHz": 33.2, "highest_NQR_line_MHz": 16.7}, "S6": {"Vzz_1e21_V_per_m2": 20.5, "asymmetry": 0.43, "isotope": "33S", "quadrupole_coupling_size_MHz": 34.4, "highest_NQR_line_MHz": 17.7}, "S7": {"Vzz_1e21_V_per_m2": 23.4, "asymmetry": 0.4, "isotope": "33S", "quadrupole_coupling_size_MHz": 39.2, "highest_NQR_line_MHz": 20.1}, "S8": {"Vzz_1e21_V_per_m2": 25.5, "asymmetry": 0.51, "isotope": "33S", "quadrupole_coupling_size_MHz": 42.7, "highest_NQR_line_MHz": 22.3}, "S9": {"Vzz_1e21_V_per_m2": 24.3, "asymmetry": 0.49, "isotope": "33S", "quadrupole_coupling_size_MHz": 40.8, "highest_NQR_line_MHz": 21.2}, "S10": {"Vzz_1e21_V_per_m2": -3.44, "asymmetry": 0.56, "isotope": "33S", "quadrupole_coupling_size_MHz": 5.78, "highest_NQR_line_MHz": 3.03}, "S11": {"Vzz_1e21_V_per_m2": 24.0, "asymmetry": 0.4, "isotope": "33S", "quadrupole_coupling_size_MHz": 40.2, "highest_NQR_line_MHz": 20.7}}}, "ground_state": {"method": "r²SCAN+rVV10", "program": "dft", "energy_above_hull_meV_per_atom": 1, "magnetic_order": "none"}, "notes_on_the_results": {"notes": ["Where the asymmetry is near 1, Vzz's sign and axis say little."]}, "run_times": {"this_property": ["r²SCAN+rVV10 single point with electric field gradients (64 atoms, 30 k-points): 60 s on 16 vCPUs (AMD EPYC)."]}}